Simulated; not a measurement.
{"formula": "Ti2W", "space_group": "I4/mmm", "property": "plasma frequency and Fermi velocity", "method": {"name": "r²SCAN", "program": "The DFT code and BoltzTraP2 26.3.1", "known_error": "In our tests on 28 metals, its plasma frequencies missed the measured ones by 13% in the median and were mostly too high, most of all in the magnets Fe and FeSn, at 1.7 and 2.6 times the measured."}, "notes": ["BoltzTraP2 interpolated the bands from 338 irreducible k-points. The sums over the Fermi surface are at 300 K, without spin–orbit coupling. The plasma frequency is Drude's, unscreened. All electrons are taken to have one mean free path λ, which isn't calculated. Correlations that make electrons heavier are left out.", "These are the figures of the magnetic order that is given, and can change much with that order."], "caution": "The crystal's structure or ground state is in some doubt; see the notes after the results.", "structure": {"cell": {"a": 3.219, "c": 9.639}, "sites": [["Ti", "4e", 0, 0, 0.3472], ["W", "2a", 0, 0, 0]], "relaxed_in": "r²SCAN", "starting_structure": "a calculated one from the Open Quantum Materials Database"}, "values": {"plasma_frequency_eV": 4.94, "rms_fermi_velocity_1e5_m_per_s": 3.7, "resistivity_times_mean_free_path_1e-16_ohm_m2": 7.87, "lowest_plasma_frequency_eV": 3.53, "highest_plasma_frequency_eV": 5.51, "resistivity_times_mean_free_path_along_best_axis_1e-16_ohm_m2": 6.35, "resistivity_times_mean_free_path_along_worst_axis_1e-16_ohm_m2": 15.0, "spin_polarisation_of_current_percent": 25}, "ground_state": {"method": "r²SCAN", "program": "dft", "energy_above_hull_meV_per_atom": 97, "magnetic_order": "ferromagnetic"}, "notes_on_the_results": {"notes": ["The plasma frequency is 5.51 eV in the ab plane and 3.53 along c, with a root mean square of 4.94.", "The resistivity times λ is 6.35 × 10⁻¹⁶ Ω m² in the ab plane and 15.0 along c, with a harmonic mean of 7.87.", "The mean plasma frequency is 3.90 eV for the majority spin and 3.02 eV for the minority spin, which add in squares. In these sums the two spins have 0.70 and 0.44 states per eV and atom, with root-mean-square velocities of 3.73 and 3.65 × 10⁵ m/s. With one relaxation time, the current's spin polarisation is 25%, in favour of the majority spin.", "The remaining notes are on the crystal's structure and ground state.", "Another structure of this formula, one from Alexandria in space group P-3m1, lies 51 meV per atom below the crystal.", "DFT often gives a metal weak moments that the real one lacks, so this one's may not be real."]}, "run_times": {"this_property": ["r²SCAN single point with band energies, 2 runs (3 atoms, 4,500 k-points, spin-polarised): 32 s (bands at 320 k-points) and 34 s (bands at 153 k-points) on 4 vCPUs (Intel Xeon).", "r²SCAN single point with band energies (3 atoms, 4,500 k-points, bands at 338 k-points, spin-polarised): 12 s on 16 vCPUs (Intel Xeon).", "BoltzTraP2, band interpolation and Boltzmann transport, 2 runs (3 atoms, 10 bands): 5 s (153 irreducible k-points) and 6 s (338 irreducible k-points) on 4 vCPUs (Intel Xeon).", "Together these used 8.3 vCPU-minutes."]}}